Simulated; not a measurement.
{"formula": "Cs7Cd3Br13", "space_group": "I4/mcm", "property": "lattice thermal conductivity", "of": {"temperature_K": 600}, "method": {"name": "the phonons' Boltzmann equation with three-phonon, four-phonon and isotope scattering, and wave-like tunnelling between branches, on forces from r²SCAN+rVV10", "program": "The DFT code, phono3py 4.13 and FourPhonon 1.3, with our own scripts for the force constants", "known_error": "In our tests near 300 K, some in PBEsol, crystals that were too anharmonic for this method or had imaginary modes came out at 0.3 to 4 times the measured value."}, "notes": ["The crystal is taken as perfectly ordered, and any mixing of its elements on one kind of site, as in a solid solution, would usually lower the conductivity, and greatly if their masses differ widely.", "An element's sites are numbered in the order in which the structure lists them.", "Wavevectors q are in the reciprocal axes of the conventional cell.", "The remaining notes are on the crystal's structure and ground state.", "The gap of a halide in r²SCAN+rVV10 is typically 25 to 35% too narrow, by our tests."], "caution": "Some of these results are doubtful; see the notes after them.", "values": {"conductivity_W_per_m_K": null}, "structure": {"cell": {"a": 17.774, "c": 11.175}, "sites": [["Cs", "4b", 0, 0.5, 0.25], ["Cs", "8h", 0.2129, 0.7129, 0], ["Cs", "16j", 0.202, 0, 0.25], ["Cd", "4c", 0, 0, 0], ["Cd", "8h", 0.3727, 0.8727, 0], ["Br", "4a", 0, 0, 0.25], ["Br", "16k", 0.0151, 0.6586, 0], ["Br", "16k", 0.1121, 0.8898, 0], ["Br", "16l", 0.1744, 0.6744, 0.2955]], "relaxed_in": "r²SCAN+rVV10", "starting_structure": "a calculated one from the Materials Project"}, "ground_state": {"method": "r²SCAN+rVV10", "program": "dft", "energy_above_hull_meV_per_atom": 9, "magnetic_order": "none"}, "notes_on_the_results": {"notes": ["The conductivity isn't settled, since in displacements as large as thermal motion's at 600 K the cubic forces are 44.7% of the harmonic ones, and we trust force constants of the lattice at rest only up to 30%. The fitted force constants give no imaginary phonon.", "Its phonons' widths are on average 39.0% of their frequencies, counting none as over 100%, where we trust this perturbation theory only up to 8%. Without four-phonon scattering, whose calculated rates are unsure once they are so high, the mean width would be 17.8%. The solution itself came to 0.15 W/(m K), as a mean over directions. That and the figures below may be far off, and count as no values. In our tests, crystals that were too anharmonic mostly came out at 0.4 to 0.9 times their measured conductivities, but CuI at 4 times. The force constants were fitted to the forces in 32 randomly displaced supercells, with Born charges found by perturbation theory with r²SCAN.", "By direction, the solution came to 0.14 W/(m K) in the plane of a and b, and 0.18 along c.", "The heat capacity is 1.07 MJ/(m³ K). In displacements as large as classical thermal motion's, the cubic forces are 45% of the harmonic ones. The strongest bonds set that figure, which says little of a loosely held atom. Over all the modes, most of which carry little heat, the phonons' widths are on average 39.0% of their frequencies, and would be 17.8% without four-phonon scattering. Four-phonon collisions make 38% of the scattering of those that carry the heat.", "Half of the heat is carried by phonons below 20 cm⁻¹, and nine tenths below 118, in a spectrum that reaches 214 and whose widest gap runs from 160 to 174. Half is carried by free paths of over 0.59 nm, in modes that hold 1.4% of the heat capacity. Half is carried by phonons that are faster than 1.1 km/s, and half by those that live longer than 0.57 ps. These medians follow whichever modes still carry the heat, so more scattering can raise them.", "By frequency, in steps of 20 cm⁻¹ from zero, the shares of the heat are 50, 11, 10, 4, 7, 8 and 5%, with 4% above 140. By branch, counted from the lowest at each wavevector, the first 6 carry 13, 22, 8, 6, 2 and 1%, and the other 132 together 47%.", "These are the 8 modes with the largest shares of the heat on this mesh of 90 wavevectors, each with its number of equivalent wavevectors, its frequency, speed and lifetime, and their joint share: branch 3 at q = (1/3, 0, 0), ×4, 13 cm⁻¹, 2.0 km/s, 1.6 ps, 6.2%; branch 4 at q = (0, 0, 1/5), ×2, 16 cm⁻¹, 2.6 km/s, 1.8 ps, 5.3%; branch 2 at q = (1/3, 0, 0), ×4, 8 cm⁻¹, 1.2 km/s, 3.6 ps, 5.0%; branch 2 at q = (1/3, 0, 1/5), ×8, 11 cm⁻¹, 1.2 km/s, 1.9 ps, 4.8%; branch 2 at q = (1/3, 1/3, 1/5), ×8, 14 cm⁻¹, 1.2 km/s, 2.1 ps, 4.7%; branch 1 at q = (1/3, 0, 1/5), ×8, 10 cm⁻¹, 1.2 km/s, 1.2 ps, 2.7%; branch 1 at q = (1/3, 0, 0), ×4, 7 cm⁻¹, 1.1 km/s, 1.6 ps, 1.8%; branch 2 at q = (1/3, 0, 2/5), ×8, 16 cm⁻¹, 1.1 km/s, 0.98 ps, 1.4%. The modes nearest Γ also stand for the longer waves that the mesh misses, so their shares, and those of the lowest frequencies, depend on the mesh. The four-phonon rates are sampled at random, so the lifetime and share of a mode that is scattered mostly that way can be far off.", "It would be 12% higher without four-phonon scattering, the same with one isotope of each element, and the same by relaxation times, which treat every collision as resisting the flow. Tunnelling between modes gives 87% of it, or 0.13 W/(m K), which is left out of the shares of the heat above. In grains of 100 nm, whose walls scatter every phonon, it is 0.15 W/(m K), or 100% as much. That includes 0.13 W/(m K) of tunnelling, which was calculated again with the walls' scattering added to the modes' widths. Of the heat in those grains, tunnelling aside, half is carried below 21 cm⁻¹ and nine tenths below 118, and the lowest three branches carry 43%. With tunnelling, the conductivity within such a grain is 0.14 W/(m K) along a, 0.14 along b and 0.18 along c. Tunnelling isn't calculated again for the mean values without four-phonon scattering and with one isotope of each element, but is held at 0.13 W/(m K).", "By the fitted force constants, the lowest optical mode at Γ is 15 cm⁻¹, moving the atoms mostly perpendicular to c, with 47% of its kinetic energy on Br (25% on Br4 and 12% on Br3) and 44% on Cs (43% on Cs3); and the lowest mode of the waves that double the cell, at q = (1/2, 1/2, 0), is 10 cm⁻¹, moving the atoms mostly perpendicular to c, with 50% of its kinetic energy on Br (19% on Br3 and 17% on Br2), 40% on Cs (32% on Cs3) and 11% on Cd. Under 40 cm⁻¹ the fit can be off by tens of cm⁻¹, and can hide a weak instability. A mode can be low because its atoms are heavy, so these shares needn't show which atom is held most loosely.", "At 600 K its phonons are strongly damped. Heat then also shifts their frequencies, which is left out, and can change the value by a third or more.", "A separate calculation of its harmonic spectrum, by frozen waves, found no imaginary mode at its own wavevectors."]}, "run_times": {"this_property": ["Drawing of randomly displaced supercells: 4 s on 4 vCPUs (AMD EPYC).", "r²SCAN+rVV10 single point, 36 runs: from 22 s (138 atoms, 1 k-point) to 1.7 min (230 atoms, 2 k-points) on 16 vCPUs, summing to 28 min.", "r²SCAN DFPT permittivity and Born charges with their ground state (46 atoms, 2×2×2 k-mesh, further k-points of its own for the field's response): 49 s on 16 vCPUs (AMD EPYC).", "phono3py and FourPhonon, phonon Boltzmann transport with three-phonon scattering and randomly sampled four-phonon processes, after a fit of force constants to given forces (46 atoms, 90 three-phonon q-points): 5.4 min on 16 vCPUs (AMD EPYC).", "Together these used 9.3 vCPU-hours."]}}